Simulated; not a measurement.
{"formula": "AgPu(SO4)2", "space_group": "C2/m", "property": "relaxed structure and formation energy", "method": {"name": "r²SCAN+U (U = 1 eV on Pu)", "program": "dft", "known_error": "On 18 oxides and halides of Np and Pu in our tests, each left out of the fit of its elements' energies, it missed measured formation enthalpies by 0.04 eV per atom on average, but, partly against estimated enthalpies, it put some halides 0.05 to 0.27 too low."}, "notes": ["A learned potential took the relaxation's first steps, and DFT finished it. No distortion of lower symmetry was looked for, except any that an order of spins or orbitals brings, so the crystal may be unstable against one.", "The values with spin–orbit coupling rest on a further run, with no atom moved and the spins started along c. All the others leave it out.", "The hull is built from a list of measured and predicted phases of these elements, in the same method. Most of those were relaxed by a learned potential and then loosely by DFT, which in a few left the potential's cell as it was.", "The energies of the metals with a U, and of O₂, F₂ and Cl₂, each have a shift that is fitted to measured formation enthalpies.", "The density takes Pu's mass number as 244.", "A label such as O1 counts that element's sites, in the structure's order.", "Through its 6 O, Ag shares edges with 2 Pu, and corners with 6 S. Through its 6 O, Pu shares edges with 2 Ag, and corners with 6 S. Through its 4 O, S shares corners with 3 Ag and 3 Pu.", "The formation energy is relative to fcc Ag, Pu's fitted energy, orthorhombic S₈ and O₂'s fitted energy.", "Our list of phases has no other structure of this formula, so none was compared.", "The moments on plutonium are the spins alone, without the orbital moment, which opposes the spin and is usually as large or larger. The real moments on plutonium, and their order, may be quite different, or they may vanish. With five 5f electrons plutonium's real moment is about 1 μB at most, and with six it is zero, so a larger spin here doesn't mean a larger real moment.", "Plutonium has no stable isotope, so this crystal is radioactive.", "The formation energy isn't corrected for spin–orbit coupling.", "In our tests on NpO₂ and PuO₂, the gap in r²SCAN+U was 0.9 to 1.4 eV too narrow (against the measured gaps in McCleskey et al., J. Appl. Phys. 113, 013515, 2013).", "With spin–orbit coupling a gap in r²SCAN+U is usually too narrow, so it needn't be nearer the real one than the gap without.", "r²SCAN+U can choose the wrong magnetic order, or give one to a crystal that really has none."], "caution": "Some of these results are doubtful; see the notes after them.", "structure": {"cell": {"a": 7.994, "b": 5.387, "c": 8.001, "beta": 91.51}, "sites": [["Ag", "2a", 0, 0, 0], ["Pu", "2c", 0, 0, 0.5], ["S", "4i", 0.3838, 0, 0.2541], ["O", "4i", 0.2836, 0, 0.1018], ["O", "4i", 0.2842, 0, 0.4114], ["O", "8j", 0.0077, 0.2747, 0.7356]], "relaxed_in": "r²SCAN+U (U = 1 eV on Pu)", "before_relaxation": {"source": "a calculated one from the Alexandria database", "space_group": "P-3m1", "cell": {"a": 5.573, "c": 6.987}, "sites": [["Ag", "1a", 0, 0, 0], ["Pu", "1b", 0, 0, 0.5], ["S", "2d", "1/3", "2/3", 0.2101], ["O", "2d", "1/3", "2/3", 0.0033], ["O", "6i", 0.1879, 0.8121, 0.2893]]}}, "values": {"formation_energy_eV_per_atom": -1.907, "energy_above_hull_meV_per_atom": 13, "band_gap_eV": 1.89, "gap_is_direct": true, "least_direct_gap_eV": 1.89, "density_g_per_cm3": 5.25, "volume_Å3_per_atom": 14.35, "magnetic_order": "ferromagnetic", "kind_of_order_is_decided_in_this_method": false, "net_moment_μB_per_formula_unit": 5.0, "band_gap_with_spin_orbit_eV": 1.61, "dimensions_of_bonding": 3, "is_polar": false, "nearest_neighbours_Å": {"S–O": 1.44, "Ag–O": 2.39, "Pu–O": 2.4}, "neighbours": {"Ag": "6 O (2 at 2.39 and 4 at 2.58 Å)", "Pu": "6 O at 2.40 Å [PuO₆ octahedron, angles 76 to 104°]", "S": "4 O (1 at 1.44, 2 at 1.49 and 1 at 1.51 Å)", "O1": "1 S at 1.44 Å and 1 Ag at 2.39 Å (S–O–Ag 142°)", "O2": "1 S at 1.51 Å and 1 Pu at 2.40 Å", "O3": "1 S at 1.49 Å, 1 Pu at 2.40 Å and 1 Ag at 2.58 Å"}, "lowest_mixture_of_other_formulas": [{"formula": "Pu2(SO4)3", "space_group": "C2/c", "share_of_atoms": 0.708, "formation_energy_eV_per_atom": -2.27, "structure_is_by_analogy": true}, {"formula": "Ag2SO4", "space_group": "Fddd", "share_of_atoms": 0.292, "formation_energy_eV_per_atom": -1.071, "structure_is_from": "the Materials Project"}], "energy_above_that_mixture_meV_per_atom": 13}, "notes_on_the_results": {"notes": ["The lowest orders that were compared lie within 1 meV per magnetic atom of each other, so in this method the crystal would order only below about 10 K, if at all, unless other pairs of spins couple more strongly.", "The crystal's relaxation moved far from the starting structure.", "The crystal's relaxation began in space group P-3m1 with 12 atoms in the primitive cell, and didn't keep that symmetry.", "The magnetic order is undecided, since the lowest states are too close to rank with confidence.", "The gap depends on the order: in r²SCAN+U and on the same k-points, another state, with opposed spins and no net moment, has a gap that is 0.06 eV wider.", "Occupations of the f shells' natural orbitals, out of 1 for each spin, with U = 1 eV on Pu: Pu, majority 1.00 × 2, 0.99 × 3, 0.07 × 2 and minority 0.05 × 2, 0.02 × 2, 0.01 × 2, 0.00. These 5f orbitals are found without spin–orbit coupling, which would mix them, so the real states are combinations of them.", "The electrons with a U may settle in several states, and this is the lowest that a search found in this cell. The orbitals with a U have less symmetry than the starting structure, and the atoms were free to follow. An order of f orbitals can distort a crystal far more here than it really does.", "The band gap is direct, at the zone-boundary point k = (0.5, 0.5, −0.5). Both edges of the gap belong to the majority spin. The valence bands are as high at Γ, to within 0.01 eV. The conduction bands are as low at the zone-boundary point k = (0.5, 0.5, 0), to within 0.01 eV. Here k is in the reciprocal axes of the conventional cell."]}, "run_times": {"relaxation_and_ground_state": ["The learned potential PET-OMat, first guess at the structure, which DFT may not use (12 atoms): 7 s on 4 vCPUs (AMD EPYC).", "r²SCAN+U single point, 15 runs (spin-polarised): from 22 s (12 atoms, 30 k-points, light settings) to 3.5 min (24 atoms, 24 k-points, light settings) on 4 vCPUs, summing to 27 min.", "r²SCAN+U single point, 8 runs (spin-polarised): from 27 s (24 atoms, 72 k-points, light settings) to 3.4 min (12 atoms, 240 k-points) on 16 vCPUs, summing to 13 min.", "r²SCAN+U search for the lowest filling of the orbitals, 3 runs (12 atoms, spin-polarised, light settings): from 32 s (24 k-points) to 3.9 min (18 k-points) on 4 vCPUs (Intel Xeon), summing to 5.8 min.", "r²SCAN+U relaxation, 4 runs (12 atoms, spin-polarised): from 18 s (48 k-points, 2 steps) to 8.9 min (72 k-points, 29 steps) on 16 vCPUs, summing to 17 min.", "r²SCAN+U single point with band energies, 2 runs (12 atoms, 240 k-points, spin-polarised): 20 s (bands at 50 k-points) and 21 s (bands at 121 k-points) on 16 vCPUs (AMD EPYC).", "r²SCAN+U single point with band energies (12 atoms, 32 k-points, bands at 19 k-points, spin-polarised): 52 s on 4 vCPUs (Intel Xeon).", "r²SCAN+U+SOC single point with band energies, 2 runs (12 atoms, 32 k-points): 63 s (bands at 19 k-points) and 1.8 min (with a search for the band edges over many further k-points) on 16 vCPUs.", "Together these used 11 vCPU-hours."]}}